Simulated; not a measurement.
{"material": "Pd₃Bi with Au on 2 of 24 Pd sites and In on 2 of 8 Bi sites", "family": "alloyed compounds of solder joints and wire bonds", "design": {"compound": "Pd3Bi", "pad_additive": "Au", "pad_percent": 10, "solder_additive": "In", "solder_percent": 20}, "formula": "Pd11AuBi3In", "started_from": "a structure of the plain compound from a list of calculated crystals, which a learned potential may have relaxed", "space_group_of_that_start": "Pmma", "method": "r²SCAN, at 0 K, with the cell and atoms relaxed and without spin–orbit coupling", "check_against_measurements": {"summary": "For plain compounds the change of volume passed its check against diffraction, where differences between two missed by 1.6 percentage points (root mean square, 106 crystals), or 2.1 for those of Fe and Co (19). So did an additive's effect on it in alloys without Fe or Co, missing by 0.8 in 10 series. The heat was compared with calorimetry on 52 crystals, and on 11 additions, whose effects it missed by 3.7 kJ for each mole of atoms, against a bar of 2.5, and the energy above rivals is unchecked.", "properties": {"change of volume": {"bar": "missed, with an error in an additive's effect of 1.01 percentage points in alloys with Fe or Co, the only ones that missed, against a bar of 1 and 1.7 for predicting no change", "least_change_taken_as_resolved": "2.2 percentage points"}, "heat of reaction": {"bar": "missed, with an error in a change of 11 kJ for each mole of atoms, against a bar of 8 and 27 for predicting no change", "least_change_taken_as_resolved": "11.1 kJ/mol of atoms"}}}, "warnings": "The compound is in the lowest of the ordered structures that were tried, which isn't always the one that is known, and it may form only when hot or under pressure. Most measured compounds of Cu, Ni, Fe and Co give out more heat than is calculated, so a positive heat needn't mean that one doesn't form. The rivals are the elements and a list of binary compounds, calculated in the same way, with no solid solutions or ternary compounds. Phonons aren't tested.", "volume_change_on_forming_from_the_solid_elements_percent": -13.9, "heat_of_formation_kJ_per_mole_of_atoms": -28.77, "energy_above_its_rivals_kJ_per_mole_of_atoms": 0.87, "rivals_lowest_mixture_by_shares_of_the_atoms": {"Au": 0.062, "Pd3Bi": 0.25, "Pd3In": 0.25, "Pd5Bi2": 0.438}, "largest_move_of_an_atom_on_relaxing_angstrom": 0.1, "largest_strain_of_the_cells_shape_percent": 1.4, "passes_the_test_of_stability": true, "test_of_stability": "On relaxing, no atom moves by over 0.6 Å and the cell's shape strains by at most 12%. The crystal also lies at most 5 kJ for each mole of atoms above its rivals, or, if the compound without additives already lies above its own rivals, at most 5 kJ more than that.", "volume_cubic_angstrom_per_atom": 17.141, "density_g_per_cm3": 12.772, "structure_before_relaxing": {"cell_angstrom": [[7.6774, 0.0, 0.0], [-1.0799, 7.601, 0.0], [-3.2987, -3.8005, 9.4493]], "symbols": ["Bi", "Bi", "Bi", "Bi", "Pd", "Pd", "Pd", "Pd", "Au", "Pd", "Pd", "Au", "Pd", "Pd", "Pd", "Pd", "In", "Bi", "Bi", "In", "Pd", "Pd", "Pd", "Pd", "Pd", "Pd", "Pd", "Pd", "Pd", "Pd", "Pd", "Pd"], "fractional_positions": [[0.44663, 0.94663, 0.25], [0.05337, 0.55337, 0.75], [0.0, 0.0, 0.5], [0.25, 0.25, 0.0], [0.82651, 0.07727, 0.25], [0.57727, 0.32651, 0.25], [0.92273, 0.17349, 0.75], [0.67349, 0.42273, 0.75], [0.0, 0.5, 0.0], [0.75, 0.25, 0.5], [0.30538, 0.30538, 0.75], [0.69462, 0.69462, 0.25], [0.62541, 0.37459, 0.0], [0.62459, 0.87541, 0.5], [0.87459, 0.12541, 0.0], [0.37541, 0.12459, 0.5], [0.94663, 0.44663, 0.25], [0.55337, 0.05337, 0.75], [0.5, 0.5, 0.5], [0.75, 0.75, 0.0], [0.32651, 0.57727, 0.25], [0.07727, 0.82651, 0.25], [0.42273, 0.67349, 0.75], [0.17349, 0.92273, 0.75], [0.5, 0.0, 0.0], [0.25, 0.75, 0.5], [0.80538, 0.80538, 0.75], [0.19462, 0.19462, 0.25], [0.12541, 0.87459, 0.0], [0.12459, 0.37541, 0.5], [0.37459, 0.62541, 0.0], [0.87541, 0.62459, 0.5]]}, "structure_after_relaxing": {"cell_angstrom": [[7.6515, -0.0859, -0.0158], [-1.1614, 7.5798, -0.0111], [-3.2645, -3.7635, 9.4874]], "symbols": ["Bi", "Bi", "Bi", "Bi", "Pd", "Pd", "Pd", "Pd", "Au", "Pd", "Pd", "Au", "Pd", "Pd", "Pd", "Pd", "In", "Bi", "Bi", "In", "Pd", "Pd", "Pd", "Pd", "Pd", "Pd", "Pd", "Pd", "Pd", "Pd", "Pd", "Pd"], "fractional_positions": [[0.43647, 0.94877, 0.24879], [0.05467, 0.55635, 0.74287], [0.00791, 0.01021, 0.50571], [0.25525, 0.24092, 0.00057], [0.82178, 0.07103, 0.24727], [0.58331, 0.32243, 0.25051], [0.92838, 0.1808, 0.75592], [0.67983, 0.43301, 0.75647], [-0.00552, 0.50393, 0.00752], [0.7519, 0.25281, 0.50194], [0.30943, 0.3098, 0.75246], [0.69098, 0.68265, 0.24294], [0.63027, 0.37693, 0.00268], [0.62772, 0.87734, 0.49688], [0.87448, 0.12535, 0.00453], [0.37827, 0.126, 0.50185], [0.95125, 0.43973, 0.25383], [0.55584, 0.05494, 0.75078], [0.50143, 0.50068, 0.50005], [0.74444, 0.75577, -0.00347], [0.31994, 0.57115, 0.2489], [0.0647, 0.81932, 0.24916], [0.42889, 0.67674, 0.75197], [0.17438, 0.92434, 0.74822], [0.50096, -0.00563, -0.00056], [0.24947, 0.74616, 0.49618], [0.80389, 0.80826, 0.74992], [0.18971, 0.1939, 0.24959], [0.11352, 0.86733, -0.00302], [0.12485, 0.37702, 0.49654], [0.37441, 0.62536, -0.00057], [0.8772, 0.62661, 0.49357]]}, "additives_sites": "One ordered arrangement, the lowest that the learned potential PET-MAD found on relaxing candidates. It also gave the starting volume.", "run_times": ["search of arrangements with the learned potential PET-MAD (32 atoms): 39 s on 16 vCPUs (Intel Xeon).", "r²SCAN relaxation of the cell (32 atoms): 1,378 s on 16 vCPUs (Intel Xeon).", "r²SCAN relaxation of the cell (32 atoms): 1,528 s on 60 vCPUs (Intel Xeon).", "r²SCAN bands in the DFT code (32 atoms): 271 s on 60 vCPUs (Intel Xeon)."]}